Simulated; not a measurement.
{"material": "amorphous Si₅₆Mg₃₅K₉ oxide", "family": "silicate glasses and oxynitrides", "design": {"base": "Si", "second": "Mg", "second_percent": 35, "third": "K", "third_percent": 9, "fourth": null, "fourth_percent": 0, "nitrogen": 0}, "nominal_atomic_percent": {"K": 3.58, "Mg": 13.92, "O": 60.24, "Si": 22.27}, "method": "One cell of this glass, which learned potentials quenched from the melt and DFT then relaxed. One cell's values scatter about the glass's. Springs kept the hot anions from pairing. So fast a quench leaves more disorder than a real glass has, and the composition may really crystallise or unmix. VASP then calculated the cells in r²SCAN+rVV10 at one k-point, without spin. A cell counts as relaxed if no force is over 0.15 eV/Å. A learned potential proposes how the ions follow a strain or a field, and directions in which it slides are pinned. That can leave one cell's modulus a fifth too high. The moduli are Voigt's averages, an upper bound. Neighbours are counted within 1.32 times the cation's usual distance to its three nearest anions, and their means are over the cations. The mean bond length averages each kind of bond's median. The formation energy is from the elements' crystals and molecules, whose runs had their own cutoff and k-meshes, with no correction. The electrons' responses are plain r²SCAN's. The spectrum is of independent electrons on a finer mesh, with the empty bands raised by HSE06's shift. Tauc's line is fitted where α is 30,000 to 200,000 per cm, and no gap is given where it ends well below the cells' lowest transitions. The index is at 633 nm, from ε∞ in a finite field, with that spectrum's dispersion.", "check_against_measurements": {"summary": "Against measurements on dense films and bulk glasses of oxides and oxynitrides, this method's mean error, and its root-mean-square error in a change, were: density 1% low and 5% (45 cases); Young's modulus 18% low and 21% (29 cases); index 1% high and 3% (34 cases); dielectric constant κ 3% low and 37% (76 cases); Tauc gap 13% low and 23% (31 cases, and 1 with no value). Over amorphous materials of all sorts, they were 1% high and 2% for 50 bond lengths, and 1% high and 13% for 53 coordination numbers. No formation energy or thermal conductivity was compared.", "properties": {"density": {"bar": "met", "least_change_taken_as_resolved": "12%"}, "Young's modulus": {"bar": "missed, with an error in a change of 21% (23% among films), against a bar of 11% and 64% for predicting no change", "least_change_taken_as_resolved": "26%"}, "refractive index": {"bar": "missed, with an error in a change of 4.1% among films, against a bar of 3.5% and 19% for predicting no change", "least_change_taken_as_resolved": "7%"}, "dielectric constant κ": {"bar": "missed, with an error in a change of 37% (45% among films), against a bar of 15% and 90% for predicting no change", "least_change_taken_as_resolved": "57%"}, "Tauc gap": {"bar": "missed, with an error in a change of 23%, against a bar of 9% and 39% for predicting no change", "least_change_taken_as_resolved": "26%"}, "mean bond length": {"bar": "missed, with an error in a change of 2.7% among films, against a bar of 2% and 22% for predicting no change", "least_change_taken_as_resolved": "4%"}, "mean coordination number": {"bar": "missed, with an error in a change of 13% (15% among films), against a bar of 10% and 69% for predicting no change", "least_change_taken_as_resolved": "17%"}}}, "atoms_in_the_cell": {"K": 4, "Mg": 14, "O": 62, "Si": 23}, "density_g_per_cm3": 2.438, "youngs_modulus_gpa": 63.543, "mean_coordination": 4.463, "mean_bond_length_angstrom": 1.96, "formation_energy_ev_per_atom": -2.941, "bulk_modulus_gpa": 49.409, "shear_modulus_gpa": 24.712, "failures": [], "structure_from_the_learned_potential": {"cubic_cell_side_angstrom": 11.35, "positions_angstrom": {"K": [[4.456, 10.446, 0.359], [10.885, 6.185, 0.575], [1.521, 5.602, 4.383], [1.637, 0.811, 2.509]], "Mg": [[10.896, 9.446, 5.58], [7.773, 7.062, 9.747], [2.493, 4.616, 8.063], [8.373, 4.47, 10.644], [5.079, 0.39, 5.768], [5.251, 8.962, 5.712], [9.047, 10.648, 8.543], [4.025, 10.077, 8.066], [4.409, 3.476, 6.378], [0.915, 10.133, 8.263], [0.523, 9.162, 2.973], [4.898, 7.177, 8.546], [2.893, 5.507, 10.964], [7.477, 1.629, 9.565]], "O": [[1.278, 7.384, 2.456], [9.723, 1.404, 2.098], [7.561, 2.184, 0.791], [9.715, 3.646, 0.437], [6.347, 5.554, 4.952], [5.98, 10.421, 4.545], [4.747, 7.478, 4.177], [7.525, 4.428, 2.122], [7.873, 6.161, 0.163], [8.076, 3.648, 5.238], [8.752, 1.631, 8.135], [10.632, 10.269, 1.983], [4.629, 4.252, 8.203], [9.167, 5.689, 9.382], [0.619, 7.362, 9.22], [1.439, 5.976, 7.107], [2.029, 7.456, 11.322], [2.966, 4.565, 1.336], [6.132, 6.501, 2.169], [7.93, 8.795, 8.832], [8.911, 6.148, 4.806], [6.152, 6.027, 9.406], [10.387, 8.249, 4.135], [3.456, 9.634, 6.202], [1.207, 10.084, 4.663], [9.679, 10.603, 6.666], [10.042, 4.033, 7.465], [7.745, 8.51, 4.19], [2.183, 9.673, 1.635], [5.226, 3.015, 1.702], [8.002, 1.017, 5.453], [7.135, 11.109, 9.375], [1.753, 0.113, 6.965], [4.211, 0.673, 7.581], [8.039, 10.731, 2.71], [11.158, 2.175, 8.804], [10.455, 1.784, 6.197], [2.634, 2.825, 7.022], [5.112, 7.218, 6.638], [3.176, 6.629, 9.294], [4.671, 4.389, 10.835], [7.919, 5.5, 7.095], [10.258, 6.675, 7.248], [7.008, 2.17, 3.364], [3.287, 0.5, 4.801], [5.757, 2.283, 5.679], [2.366, 1.31, 9.208], [9.473, 1.243, 10.774], [3.86, 5.104, 5.436], [6.884, 3.491, 9.702], [6.007, 10.024, 7.207], [8.799, 6.864, 2.401], [10.09, 0.006, 4.274], [3.259, 2.184, 0.188], [2.005, 3.921, 9.941], [5.262, 9.014, 9.363], [3.906, 7.649, 1.627], [10.887, 10.963, 9.385], [5.96, 9.1, 2.352], [0.53, 8.648, 7.034], [0.733, 1.617, 11.08], [2.467, 9.296, 9.214]], "Si": [[9.235, 2.176, 0.768], [5.621, 4.498, 9.45], [9.007, 7.495, 3.903], [5.17, 7.692, 2.601], [6.587, 9.728, 8.696], [7.586, 6.01, 1.714], [6.971, 9.79, 3.479], [0.439, 7.12, 7.57], [4.934, 6.258, 5.358], [7.187, 2.322, 4.966], [2.112, 7.801, 9.705], [7.804, 5.216, 5.509], [2.058, 2.369, 10.403], [2.332, 8.101, 1.498], [9.523, 0.543, 5.702], [2.744, 1.338, 7.613], [9.381, 5.458, 7.821], [2.432, 10.707, 5.514], [4.025, 3.538, 0.765], [6.801, 2.984, 2.013], [9.614, 11.215, 2.703], [10.05, 2.432, 7.637], [10.94, 1.101, 10.012]]}}, "structure_relaxed_by_dft": {"cubic_cell_side_angstrom": 11.328, "positions_angstrom": {"K": [[4.435, 10.446, 0.317], [10.849, 6.188, 0.535], [1.48, 5.578, 4.385], [1.659, 0.803, 2.487]], "Mg": [[10.879, 9.436, 5.566], [7.761, 7.057, 9.743], [2.498, 4.615, 8.053], [8.373, 4.46, 10.608], [5.079, 0.389, 5.757], [5.253, 8.944, 5.697], [9.024, 10.632, 8.546], [4.012, 10.054, 8.04], [4.381, 3.468, 6.351], [0.905, 10.117, 8.247], [0.523, 9.149, 2.964], [4.882, 7.156, 8.524], [2.888, 5.504, 10.953], [7.452, 1.626, 9.55]], "O": [[1.265, 7.366, 2.451], [9.709, 1.41, 2.107], [7.546, 2.184, 0.794], [9.709, 3.642, 0.431], [6.331, 5.544, 4.935], [5.974, 10.407, 4.537], [4.737, 7.469, 4.161], [7.538, 4.415, 2.155], [7.862, 6.132, 0.164], [8.069, 3.634, 5.234], [8.742, 1.61, 8.134], [10.617, 10.252, 1.967], [4.618, 4.243, 8.179], [9.163, 5.696, 9.364], [0.606, 7.343, 9.198], [1.452, 5.97, 7.091], [2.015, 7.449, 11.295], [2.964, 4.573, 1.344], [6.116, 6.474, 2.156], [7.919, 8.782, 8.818], [8.897, 6.131, 4.792], [6.144, 6.022, 9.386], [10.37, 8.242, 4.129], [3.459, 9.616, 6.177], [1.203, 10.075, 4.644], [9.675, 10.578, 6.674], [10.016, 4.022, 7.462], [7.723, 8.493, 4.185], [2.184, 9.658, 1.63], [5.223, 3.028, 1.718], [7.976, 1.004, 5.471], [7.099, 11.088, 9.379], [1.749, 0.108, 6.952], [4.202, 0.675, 7.563], [8.02, 10.711, 2.686], [11.144, 2.158, 8.795], [10.437, 1.779, 6.185], [2.613, 2.825, 7.01], [5.099, 7.204, 6.621], [3.166, 6.609, 9.278], [4.672, 4.383, 10.814], [7.897, 5.492, 7.084], [10.241, 6.663, 7.209], [7.003, 2.143, 3.364], [3.288, 0.516, 4.794], [5.739, 2.283, 5.671], [2.368, 1.304, 9.202], [9.453, 1.236, 10.761], [3.836, 5.094, 5.409], [6.881, 3.487, 9.675], [6.0, 10.014, 7.187], [8.785, 6.863, 2.393], [10.054, 11.316, 4.273], [3.267, 2.185, 0.194], [1.997, 3.92, 9.932], [5.243, 8.988, 9.337], [3.892, 7.616, 1.607], [10.87, 10.927, 9.383], [5.946, 9.079, 2.335], [0.54, 8.637, 7.013], [0.736, 1.61, 11.076], [2.458, 9.281, 9.187]], "Si": [[9.221, 2.175, 0.774], [5.614, 4.491, 9.427], [8.992, 7.483, 3.899], [5.156, 7.668, 2.581], [6.571, 9.71, 8.679], [7.579, 5.99, 1.717], [6.954, 9.772, 3.461], [0.44, 7.109, 7.543], [4.915, 6.246, 5.337], [7.173, 2.311, 4.965], [2.101, 7.785, 9.682], [7.787, 5.203, 5.496], [2.059, 2.366, 10.396], [2.321, 8.082, 1.493], [9.5, 0.533, 5.703], [2.732, 1.339, 7.602], [9.363, 5.455, 7.803], [2.431, 10.693, 5.495], [4.026, 3.544, 0.775], [6.798, 2.979, 2.026], [9.595, 11.194, 2.694], [10.033, 2.422, 7.63], [10.922, 1.088, 10.009]]}}, "run_times": ["melt and quench on the learned potential PET-MAD-S 1.6 (with VASP's single points, to correct its pressure), 6 runs (97 to 103 atoms): 6,988 to 8,361 s each on 4 vCPUs (AMD EPYC).", "r²SCAN+rVV10 relaxation in VASP, 6 runs (97 to 103 atoms): 203 to 1,307 s each on 16 vCPUs (AMD EPYC, Intel Xeon).", "r²SCAN response to a field in VASP, 4 runs (97 to 103 atoms): 644 to 1,363 s each on 16 vCPUs (AMD EPYC, Intel Xeon).", "r²SCAN response to a field in VASP (again, by damped steps, as the Born charges had missed their sum rule), 2 runs (100 atoms): 1,766 to 3,123 s each on 16 vCPUs (AMD EPYC, Intel Xeon).", "r²SCAN+rVV10 force constants in VASP, 4 runs (97 to 103 atoms): 471 to 812 s each on 16 vCPUs (AMD EPYC, Intel Xeon).", "r²SCAN+rVV10 elastic constants in VASP, 6 runs (97 to 103 atoms): 648 to 3,779 s each on 16 vCPUs (AMD EPYC, Intel Xeon).", "HSE06 levels in VASP, 4 runs (97 to 103 atoms): 81 to 211 s each on 16 vCPUs (AMD EPYC, Intel Xeon).", "r²SCAN optical spectrum in VASP, 4 runs (97 to 103 atoms): 401 to 649 s each on 16 vCPUs (AMD EPYC, Intel Xeon)."]}